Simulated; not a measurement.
{"formula": "Tm2Zn17", "space_group": "P6_3/mmc", "property": "electric field gradients and quadrupole couplings", "method": {"name": "r²SCAN", "program": "our DFT code", "known_error": "In our tests on 74 crystals, 83 quadrupole couplings of various elements lay typically 10% from the measured ones, and within 25% four times in five, though small ones can be far off."}, "notes": ["The gradients are for atoms at rest. Vzz is the tensor's principal value of largest size. A coupling is the size of eQVzz/h, for the isotope's tabulated quadrupole moment Q (Stone, IAEA, INDC(NDS)-0833, 2021). A site's number counts its element's sites in the structure's order.", "In our tests on five metals of lanthanides with 4f in the core, each relaxed in both codes, our DFT code's and VASP's gradients at atoms other than the lanthanide and Pt differed by up to a quarter, and small ones and their asymmetries by more.", "Any hyperfine field from the 4f moments of Tm is left out.", "The remaining notes are on the crystal's structure and ground state.", "Tm is calculated as trivalent, with its 4f electrons held in the core, so their moment and levels are left out. Its PAW file is pslibrary's, regenerated with an added f projector that was set by agreement with VASP."], "caution": "Some of these results are doubtful; see the notes after them.", "structure": {"cell": {"a": 8.813, "c": 8.602}, "sites": [["Tm", "2b", 0, 0, 0.25], ["Tm", "2c", "1/3", "2/3", 0.25], ["Zn", "4f", "1/3", "2/3", 0.6005], ["Zn", "6g", 0.5, 0, 0], ["Zn", "12j", 0.3666, 0.0376, 0.25], ["Zn", "12k", 0.162, 0.324, 0.0205]], "relaxed_in": "r²SCAN", "starting_structure": "a calculated one from the Materials Project"}, "values": {"sites": {"Tm1": {"Vzz_1e21_V_per_m2": null}, "Tm2": {"Vzz_1e21_V_per_m2": null}, "Zn1": {"Vzz_1e21_V_per_m2": -2.82, "asymmetry": 0.0, "Vzz_axis": "along c (towards a neighbouring Zn)", "isotope": "67Zn", "quadrupole_coupling_size_MHz": 8.32, "highest_NQR_line_MHz": 2.49}, "Zn2": {"Vzz_1e21_V_per_m2": -1.2, "asymmetry": 0.16, "Vzz_axis": "at 40° to its shortest bond (to Zn)", "isotope": "67Zn", "quadrupole_coupling_size_MHz": 3.54, "highest_NQR_line_MHz": 1.06}, "Zn3": {"Vzz_1e21_V_per_m2": -3.02, "asymmetry": 0.92, "Vzz_axis": "at right angles to c", "isotope": "67Zn", "quadrupole_coupling_size_MHz": 8.92, "highest_NQR_line_MHz": 2.39}, "Zn4": {"Vzz_1e21_V_per_m2": 1.43, "asymmetry": 0.37, "Vzz_axis": "at 88° to its shortest bond (to Zn)", "isotope": "67Zn", "quadrupole_coupling_size_MHz": 4.21, "highest_NQR_line_MHz": 1.23}}}, "ground_state": {"method": "r²SCAN", "program": "our DFT code", "energy_above_hull_meV_per_atom": 0, "magnetic_order_without_4f_moments": "none"}, "notes_on_the_results": {"notes": ["In 10²¹ V/m², Vzz comes out as +4.51 (asymmetry 0.00) at Tm1 and −4.33 (asymmetry 0.00) at Tm2. That isn't given as a value, since the 4f electrons are frozen as a round shell, which leaves out their own gradient.", "Where the asymmetry is near 1, Vzz's sign and axis say little."]}, "run_times": {"this_property": ["Our DFT code, r²SCAN single point with electric field gradients, 2 runs (38 atoms): 29 s (5×5×5 k-mesh) and 61 s (6×6×6 k-mesh) on 16 vCPUs (Intel Xeon)."]}}